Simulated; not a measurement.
{"formula": "BaSb2B2O7", "space_group": "R32", "property": "phonon spectrum", "method": {"name": "harmonic phonons by finite displacements in r²SCAN", "program": "The DFT code for the forces and phonopy 4.13 for the interpolation, with our own scripts for the force constants and sums", "known_error": "In our tests of r²SCAN on insulators without moments, the highest optical frequency at Γ, without any longitudinal shift, was typically 1.3% from the measured one (91 crystals) and the entropy at 298 K 1.2% (62), with nine in ten within about 6 and 4%, but one soft polar mode was 30% too low."}, "notes": ["The force constants are from frozen waves at 4 distinct wavevectors, on a superlattice that is at least 10 Å across.", "The LO–TO splitting is from Born charges and ε∞ found by perturbation theory with r²SCAN.", "The optical frequencies at Γ are without the shift of the longitudinal modes.", "The sums over the modes are given whether or not the crystal survives to each temperature, and leave out anharmonicity and thermal expansion.", "An instability between the calculated wavevectors could be missed, as could a weak one to a uniform strain.", "The Debye temperature is that of a Debye spectrum with the same mean frequency, and can lie far from the usual one, which rests on the sound waves.", "The dispersion's lines are in the reciprocal axes of the conventional cell, and run from Γ up to the wave that doubles the primitive cell. A point with * is interpolated, which is least sure for the lowest branches, and can make a real mode imaginary. At ζ = 0 the longitudinal modes have their shift for that direction.", "Wavevectors q are in the reciprocal axes of the conventional cell.", "The values leave out spin–orbit coupling.", "The remaining notes are on the crystal's structure and ground state.", "The gap in r²SCAN is typically 20 to 30% too narrow, by our tests."], "structure": {"cell": {"a": 5.102, "c": 22.035}, "sites": [["Ba", "3a", 0, 0, 0], ["Sb", "6c", 0, 0, 0.209], ["B", "6c", 0, 0, 0.4337], ["O", "3b", 0, 0, 0.5], ["O", "18f", 0.0282, 0.5672, 0.0749]], "relaxed_in": "r²SCAN", "starting_structure": "a calculated one, made by putting other elements into a structure from the Materials Project or the Crystallography Open Database and relaxing it with the learned potential PET-OMat"}, "values": {"has_imaginary_modes": false, "highest_frequency_cm-1": 1048, "optical_frequencies_at_gamma_cm-1": [68, 76, 76, 84, 84, 105, 105, 145, 164, 167, 292, 292, 325, 325, 328, 496, 498, 498, 517, 517, 648, 648, 653, 653, 743, 842, 842, 857, 862, 870, 870, 984, 1009], "highest_longitudinal_frequency_at_gamma_cm-1": 1048, "frequencies_at_zone_boundary_cm-1": {"q = (1/2, 0, 1/2)": [36, 53, 72, 75, 88, 93, 111, 117, 133, 170, 185, 197, 215, 279, 297, 313, 325, 344, 449, 492, 505, 524, 556, 652, 654, 670, 679, 744, 813, 842, 845, 869, 944, 968, 970, 1006], "q = (0, 1/2, 1)": [37, 65, 67, 76, 87, 104, 113, 117, 130, 165, 186, 201, 209, 275, 297, 314, 330, 340, 451, 482, 514, 526, 552, 652, 654, 664, 688, 744, 813, 841, 849, 863, 952, 959, 968, 1014], "q = (0, 0, 3/2)": [39, 39, 54, 54, 80, 80, 91, 91, 120, 120, 152, 153, 176, 289, 289, 324, 324, 353, 494, 494, 497, 520, 520, 650, 650, 650, 650, 781, 847, 847, 859, 865, 865, 873, 984, 1048]}, "dispersion_cm-1": {"(ζ, 0, 0)": {"ζ = 0": [0, 0, 0, 68, 76, 78, 84, 84, 105, 141, 145, 164, 167, 292, 306, 325, 328, 331, 496, 498, 507, 517, 527, 648, 652, 653, 659, 743, 842, 857, 862, 870, 870, 984, 984, 1009], "ζ = 3/4*": [44, 56, 61, 68, 82, 95, 108, 113, 119, 135, 170, 179, 190, 281, 295, 321, 322, 354, 462, 492, 505, 518, 550, 650, 654, 660, 669, 760, 825, 838, 847, 868, 924, 943, 974, 1023], "ζ = 3/2": [37, 65, 67, 76, 87, 104, 113, 117, 130, 165, 186, 201, 209, 275, 297, 314, 330, 340, 451, 482, 514, 526, 552, 652, 654, 664, 688, 744, 813, 841, 849, 863, 952, 959, 968, 1014]}, "(ζ, ζ, 0)": {"ζ = 0": [0, 0, 0, 68, 76, 78, 84, 84, 105, 141, 145, 164, 167, 292, 306, 325, 328, 331, 496, 498, 507, 517, 527, 648, 652, 653, 659, 743, 842, 857, 862, 870, 870, 984, 984, 1009], "ζ = 1/3*": [63, 69, 73, 93, 95, 106, 133, 136, 151, 166, 173, 174, 209, 285, 286, 319, 325, 341, 448, 489, 499, 543, 544, 648, 659, 672, 673, 741, 815, 842, 880, 891, 935, 936, 966, 1007], "ζ = 1/2": [37, 65, 67, 76, 87, 104, 113, 117, 130, 165, 186, 201, 209, 275, 297, 314, 330, 340, 451, 482, 514, 526, 552, 652, 654, 664, 688, 744, 813, 841, 849, 863, 952, 959, 968, 1014]}, "(0, 0, ζ)": {"ζ = 0": [0, 0, 0, 76, 76, 84, 84, 104, 105, 105, 145, 164, 175, 292, 292, 325, 325, 357, 496, 498, 498, 517, 517, 648, 648, 653, 653, 782, 842, 842, 857, 870, 870, 874, 984, 1048], "ζ = 3/4*": [21, 25, 46, 62, 73, 86, 89, 97, 108, 117, 148, 158, 176, 290, 291, 324, 325, 355, 491, 496, 501, 515, 522, 648, 649, 652, 652, 782, 843, 846, 858, 867, 869, 873, 984, 1048], "ζ = 3/2": [39, 39, 54, 54, 80, 80, 91, 91, 120, 120, 152, 153, 176, 289, 289, 324, 324, 353, 494, 494, 497, 520, 520, 650, 650, 650, 650, 781, 847, 847, 859, 865, 865, 873, 984, 1048]}}, "density_of_states": {"bin_width_cm-1": 100, "percent_of_modes": [16, 18, 7, 9, 6, 8, 11, 3, 11, 8, 3]}, "mean_frequency_cm-1": 451, "mean_frequency_by_element_cm-1": {"Ba": 83, "Sb": 174, "B": 786, "O": 487}, "debye_temperature_of_the_mean_frequency_K": 865, "widest_gap_cm-1": 92, "branch_groups": [{"branches": 13, "range_cm-1": [0, 215], "kinetic_energy_percent": {"Sb": 38, "O": 37, "Ba": 23}}, {"branches": 2, "range_cm-1": [275, 306], "kinetic_energy_percent": {"O": 81, "Sb": 13}}, {"branches": 3, "range_cm-1": [313, 357], "kinetic_energy_percent": {"O": 82, "Sb": 10}}, {"branches": 5, "range_cm-1": [448, 556], "kinetic_energy_percent": {"O": 88}}, {"branches": 4, "range_cm-1": [648, 688], "kinetic_energy_percent": {"O": 86}}, {"branches": 1, "range_cm-1": [740, 782], "kinetic_energy_percent": {"O": 64, "B": 35}}, {"branches": 7, "range_cm-1": [813, 984], "kinetic_energy_percent": {"B": 58, "O": 41}}, {"branches": 1, "range_cm-1": [1006, 1048], "kinetic_energy_percent": {"O": 77, "B": 23}}], "zero_point_energy_meV_per_atom": 83.9, "vibrational_free_energy_meV_per_atom": {"50 K": 83, "100 K": 81, "200 K": 70, "298 K": 53, "600 K": -31, "1000 K": -196}, "vibrational_entropy_J_per_K_mol_atoms": {"50 K": 2.4, "100 K": 6.6, "200 K": 13.8, "298 K": 19.7, "600 K": 33.4, "1000 K": 45.1}, "isochoric_heat_capacity_J_per_K_mol_atoms": {"50 K": 4.3, "100 K": 8.0, "200 K": 13.0, "298 K": 16.7, "600 K": 21.9, "1000 K": 23.7}, "isochoric_specific_heat_at_298_K_J_per_g_K": 0.389, "mean_on_site_force_constant_N_per_m": {"Ba": 70, "Sb": 387, "B": 428, "O": 292}, "rms_displacement_along_one_axis_at_298_K_Å": {"Ba": 0.108, "Sb": 0.084, "B": 0.084, "O": 0.112}, "rms_displacement_along_one_axis_at_0_K_Å": {"Ba": 0.041, "Sb": 0.035, "B": 0.052, "O": 0.061}, "rms_displacement_by_axis_at_298_K_Å": {"Ba": {"c": 0.103, "perpendicular to c": 0.11}, "Sb": {"c": 0.084, "perpendicular to c": 0.084}, "B": {"c": 0.093, "perpendicular to c": 0.08}, "O": {"c": 0.109, "perpendicular to c": 0.113}}}, "ground_state": {"method": "r²SCAN", "program": "dft", "energy_above_hull_meV_per_atom": 8, "magnetic_order": "none"}, "notes_on_the_results": {"notes": ["The zone's boundary is listed only where a wave doubles the cell. The softest mode there has 43% of its kinetic energy on Ba, 28% on O and 27% on Sb, and moves the atoms mostly perpendicular to c. O moves furthest."]}, "run_times": {"this_property": ["r²SCAN single point, 15 runs (12 atoms, 128 k-points): 15 to 26 s each on 4 vCPUs (AMD EPYC), summing to 6.1 min.", "r²SCAN single point, 44 runs (24 atoms, 64 k-points): 9 to 15 s each on 16 vCPUs, summing to 9.5 min.", "r²SCAN DFPT permittivity and Born charges with their ground state (12 atoms, 64 k-points, further k-points of its own for the field's response): 10 s on 16 vCPUs (AMD EPYC).", "phonopy, phonon spectrum and thermal properties from given force constants (12 atoms): 4 s on 4 vCPUs (AMD EPYC).", "phonopy, phonon density of states from given force constants (12 atoms): 3 s on 4 vCPUs (AMD EPYC).", "phonopy, phonon dispersion from given force constants (12 atoms): 2 s on 4 vCPUs (AMD EPYC).", "Together these used 3.0 vCPU-hours."]}}